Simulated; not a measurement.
{"formula": "Sr6Y2Al4O15", "space_group": "C2", "property": "point defect", "of": {"defect": "Zr on Y's site"}, "method": {"name": "DD-RSH-CAM supercell at one k-point, with the atoms held where r²SCAN left them after a search in PBEsol, and corrected for its size", "program": "VASP 6.6.1, with our DFT code for the band gap and the permittivities, and pydefect 0.10.1 for the correction", "known_error": "Seventeen donors' levels were 0.19 eV from measured ones on average, but the six deeper than 0.1 eV were 0.4 off and the worst 1.7."}, "notes": ["Charges from +1 to −1 were calculated, in a supercell of 81 atoms whose images lie 9.6 Å apart. There, at one k-point, VASP relaxed ten defect structures with PBEsol, and then, with r²SCAN, the best at each charge that the defect held. A relaxation stops, often at its first step in the second functional, once it is predicted to gain under 4 meV more in the first or 8 meV in the second, and that gain is counted. One that runs out of steps may have up to 50 meV left. The size correction (after Kumagai and Oba) uses a static permittivity of 12 to 21 by axis.", "VASP then ran DD-RSH-CAM on four of the defect's structures and on the perfect cell, with the atoms held. Those are the states that were stable in r²SCAN or might become so, and the hybrid hasn't tested any other charge. The valence-band top is the perfect cell's highest level, moved by r²SCAN's step from its k-point to the true top, and the gap of 7.5 eV is DD-RSH-CAM's by our DFT code. DD-RSH-CAM's share of exact exchange falls from 100% at short range to 31% at long range, which is the inverse of the crystal's electronic permittivity, and is half way between at 0.3 Å.", "Where Zr has a partly filled d or f shell, its levels are less sure, since its structures and spins are r²SCAN's, and a hybrid too can misplace such a shell.", "Only the nearest neighbours are listed, so longer bonds may be left out.", "The remaining notes are on the crystal's structure and ground state.", "The gap in r²SCAN is typically 20 to 30% too narrow, by our tests."], "caution": "Some of these results are doubtful; see the notes after them.", "structure": {"cell": {"a": 17.58, "b": 5.733, "c": 7.697, "beta": 90.75}, "sites": [["Sr", "2a", 0, 0, 0], ["Sr", "2b", 0, 0.9351, 0.5], ["Sr", "4c", 0.1591, 0.5644, 0.9671], ["Sr", "4c", 0.1733, 0.5451, 0.5042], ["Y", "4c", 0.157, 0.0404, 0.2463], ["Al", "4c", 0.0131, 0.5004, 0.2267], ["Al", "4c", 0.1907, 0.0521, 0.7561], ["O", "2a", 0, 0.5037, 0], ["O", "4c", 0.0432, 0.2159, 0.272], ["O", "4c", 0.0706, 0.6136, 0.6918], ["O", "4c", 0.0883, 0.7039, 0.2589], ["O", "4c", 0.1371, 0.0324, 0.9481], ["O", "4c", 0.1592, 0.0398, 0.5372], ["O", "4c", 0.2399, 0.3199, 0.7667], ["O", "4c", 0.2393, 0.3293, 0.2269]], "relaxed_in": "r²SCAN", "starting_structure": "a calculated one from the Materials Project"}, "values": {"host_band_gap_eV": 7.47, "stable_charges": [1, 0, -1], "further_charges_may_be_stable": true, "transition_levels": [{"charges": "+1/0", "above_valence_band_eV": 6.59, "below_conduction_band_eV": 0.88}, {"charges": "0/-1", "above_valence_band_eV": 6.77, "below_conduction_band_eV": 0.7}]}, "ground_state": {"method": "r²SCAN", "program": "our DFT code", "energy_above_hull_meV_per_atom": 0, "magnetic_order": "none"}, "notes_on_the_results": {"notes": ["As the Fermi level rises through the gap, the defect's charge goes from +1 to 0, then −1. (+1/0) lies 6.59 eV above the valence-band top and 0.88 eV below the conduction-band bottom. (0/−1) lies 6.77 eV above the valence-band top and 0.70 eV below the conduction-band bottom.", "Counting from the valence-band top, the study from r²SCAN's energies, in HSE06's gap of 5.7 eV, has (+1/0) at 4.56 eV. That puts (+1/0) 1.16 eV below HSE06's conduction-band bottom. Not all of that study's levels are settled.", "At a charge of +1, it has 6 O at 2.09 to 2.20 Å, where Y had 6 O at 2.21 to 2.32 Å. At a charge of 0, with one unpaired electron and 86% of the atoms' spin on one Zr, it has 6 O at 2.13 to 2.25 Å, where Y had 6 O at 2.21 to 2.32 Å. At a charge of −1, it has 6 O at 2.04 to 2.14 Å, where Y had 6 O at 2.21 to 2.32 Å.", "The study in r²SCAN traps an electron 1.16 eV from the conduction-band bottom, at a charge of 0. Methods can differ by half an eV or more on such a carrier, even on one structure.", "No starting structure put a second electron into the first one's distortion, so a state with two may lie lower than any here, which would deepen its level or add one.", "The charge 0 is stable by only 0.09 eV, which is within this method's error, so it may not be stable at all. In our tests on nine oxides of Zn, Cd or main-group metals, DD-RSH-CAM's gap was always wider than the measured one, by 0.7 eV on average. So this gap may be too wide, and levels may lie nearer one edge or both than is given."]}, "run_times": {"this_property": ["Our DFT code, r²SCAN DFPT permittivity and Born charges with their ground state (27 atoms, 24 k-points, 48-point k-mesh for the field's response in a reduced basis): 88 s on one H100 GPU.", "Our DFT code, RPA@r²SCAN dielectric matrix at one q-point with its ground state (27 atoms, 3 k-points, 1,618 empty bands, 150 eV screening cutoff): 2.8 min on 16 vCPUs (AMD EPYC).", "Our DFT code, DD-RSH-CAM single point (27 atoms, 15 k-points): 86 s on 16 vCPUs (Intel Xeon).", "Our DFT code, DD-RSH-CAM's screened stand-in single point with band energies (27 atoms, 15 k-points, bands at 3 k-points): 2.6 min on 16 vCPUs (Intel Xeon).", "Our DFT code, r²SCAN single point (27 atoms, 24 k-points): 18 s on 4 vCPUs (Intel Xeon).", "Our DFT code, HSE06 single point with band energies (27 atoms, 15 k-points, bands at 3 k-points): 6.9 min on 16 vCPUs (Intel Xeon).", "Our DFT code, r²SCAN single point with band energies (27 atoms, 50 k-points, bands at 4 k-points): 35 s on 16 vCPUs (Intel Xeon).", "Our DFT code, r²SCAN DFPT Γ-point phonons, permittivity and Born charges with their ground state (27 atoms, 24 k-points, 48-point k-mesh for the field's response in a reduced basis): 33 min on 16 vCPUs (Intel Xeon).", "pydefect, finite-size charge corrections, 17 runs: 2 to 4 s each on 4 vCPUs, summing to 48 s.", "Its runs, timed or not, include those on the perfect crystal, and the semilocal search for the defect's structures."]}}